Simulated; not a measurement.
{"compound": "Mn(C5H5)(C3F4)(CO)2", "formula": "C10H5F4MnO2", "g_per_mol": 288.1, "ligands_with_charges_guessed_from_their_bond_lengths": {"C5H5": "c1cc[cH-]c1, bound by 5 C", "C3F4": "FC(F)=C=C(F)F, bound by 2 C", "CO": "[C-]#[O+], bound by 1 C"}, "crystal": "The start is a measured structure (at 293 K, Lentz and Willemsen, 1999, doi:10.1021/om9904798; COD 4077821). As it's used here, it's in P-1 and is made of molecules, with 2 C10H5F4MnO2 in a primitive cell.", "method": "Plane-wave PAW DFT in VASP 6.6.1, at 520 eV, without spin–orbit coupling. rev-vdW-DF2 relaxed the crystal, with its cell and in its starting symmetry unless a mode at Γ proved clearly unstable, and the free molecule. r²SCAN-D4, r²SCAN+rVV10 and, in all but the dearest crystals, PBE0-D4 are single points on those structures. The compound is taken to stay this crystal and to evaporate whole: melting, other crystal forms, the loss of a ligand and decomposition weren't calculated, so a value doesn't show that it can be sublimed. Each molecule is in a cube that keeps it over 9 Å from its images, with a dipole correction. The crystal's k-mesh is 3×3×2 for its energies, in a primitive cell of 6.5×6.9×11.6 Å. PBE0's exact exchange is cut off at 7 Å in both phases. No larger or smaller molecule was tried in the vapour. Every method shares rev-vdW-DF2's harmonic vibrations. The crystal has no thermal expansion or disorder, which overstates the entropy of sublimation and the pressure. The gas is ideal, with one conformer and any mirror image. Above its melting point the real pressure is the liquid's, which is lower. The vibrations come from finite differences, of 0.007 Å in the gas and 0.007 Å in the crystal, in a cell of 132 atoms at one k-point, with Phonopy and no dipole–dipole correction. Imaginary modes count as real, and none as under 8 cm⁻¹. By our own approximation, each group that can turn has a weak further spring, so that its entropy tends to a free rotor's and doesn't grow without limit.", "known_errors": ["In a check against measurements, rev-vdW-DF2 met our marks for enthalpies and temperatures, but missed our mark for changes between like compounds. They're mostly halides, carbonyls, cyclopentadienyls and β-diketonates, with no amide or alkoxide. Some vibrations, single points and gases' shapes were redone after its first scores.", "On 69 measured crystals the enthalpy's mean error was 13% in rev-vdW-DF2, 13% in r²SCAN-D4, 19% in r²SCAN+rVV10 and 11% in PBE0-D4, with biases of +8%, +3%, +17% and +3%. Part of that is the measurements', as two of one compound differ by 13% on average, in the 39 that have several. In rev-vdW-DF2 the change between 92 like pairs was off by 14 kJ/mol (81% of its mean size), with the right sign in 40 of the 53 changes of 10 kJ/mol or more.", "On 29, the kelvins at which a measured pressure is reached were off by 8%, 12%, 8% and 12%, in that order of methods, and the pressures by a mean 1.0, 1.6, 1.0 and 1.7 powers of ten. For the 16 metal-organics, hypothetical packings included, log10 of the calculated pressure over the measured one averaged +1.2, +1.9, +0.1 and +2.4, and 9 M(acac)3's entropies of sublimation were 12 to 20% too high, which r²SCAN+rVV10's high enthalpies offset.", "Hypothetical packings were off by 24% in 25 enthalpies and 15% in 6 temperatures, in rev-vdW-DF2. The worst temperature, ZrBr4's, was off by -44%.", "A second DFT program, our DFT code, repeated 44 early crystals' static energies on the same structures. It differed by a mean 1.5% in r²SCAN+rVV10, but was always lower in rev-vdW-DF2: by 4 to 7% for compounds with carbon, and by up to 18% for halides.", "In small crystals, 680 eV (six tested) or finer grids (five) moved the static energies by 0.6% at most. Another 3 Å on the least vacuum and the mesh's least repeat (eleven) moved them by up to 0.3%, or 2% in SbI3. A larger cell for the vibrations moved six crystals' entropies by up to 1.6%, and their lowest optical modes by up to 7%, but in 39 whose first cell had forces of over 0.04 eV/Å it moved the entropy by up to 6%, and in 17 of those a low mode by 10 to 58%. ", "For a random 30 early molecules of over 35 atoms, a longer search of the gas's shapes, from another seed, gained at most 0.6 kJ/mol (0.3% of the static energy). "], "spin": {"net_unpaired_electrons": "0", "about": "No other spin of the crystal's own molecule was calculated."}, "sublimation": [{"change": "Mn(C5H5)(C3F4)(CO)2, crystal → Mn(C5H5)(C3F4)(CO)2, gas", "static_energy_kJ_per_mol": {"rev-vdW-DF2": 96.0, "r²SCAN-D4": 91.6, "r²SCAN+rVV10": 107.3, "PBE0-D4": 82.6, "range": "24.7 kJ/mol, 26% of their mean size"}, "enthalpy_at_298_K_kJ_per_mol": {"rev-vdW-DF2": 90.6, "r²SCAN-D4": 86.2, "r²SCAN+rVV10": 101.9, "PBE0-D4": 77.2, "range": "24.7 kJ/mol, 28% of their mean size"}, "entropy_at_298_K_and_1_bar_J_per_mol_K": 222, "zero_point_change_kJ_per_mol": -3.2}], "vapour_pressure_over_the_crystal": {"°C": [0, 25, 50, 100], "log10_Pa": {"r²SCAN-D4": [0.1, 1.5, 2.7, 4.5], "r²SCAN+rVV10": [-2.9, -1.2, 0.1, 2.3], "PBE0-D4": [1.9, 3.1, 4.1, 5.8]}, "K_at_which_it_is_133_Pa_(1_Torr)": {"rev-vdW-DF2": 327, "r²SCAN-D4": 311, "r²SCAN+rVV10": 368, "PBE0-D4": 278, "range": "90 K, 28% of their mean size"}}, "parts_of_the_first_static_energy_kJ_per_mol": {"parting_the_rigid_molecules_in_rev-vdW-DF2": 99.9, "their_relaxing_in_the_gas_in_rev-vdW-DF2": -3.9, "the_D4_term_of_r²SCAN-D4": 48.5, "the_D4_term_of_PBE0-D4": 80.7}, "in_rev-vdW-DF2": {"mean_bonds_Å": {"measured": {"Mn–C": 2.032}, "relaxed_crystal": {"Mn–C": 2.036}, "gas": {"Mn–C": 2.04}}, "crystal": {"density_g_per_cm3": 1.947, "short_contacts_between_molecules_Å": {"F···H": 2.41, "O···H": 2.45, "O···C": 3.14, "Mn···F": 4.17}, "lowest_optical_modes_at_Γ_cm-1": "31 35 43 45 53 54 56 58 69 75 76 83", "space_group": "P-1", "hall_symbol": "-P 1", "cell_Å_and_degrees": [6.507, 6.891, 11.578, 81.685, 87.989, 73.038], "fractional_sites": "Mn 0.5298 0.7412 0.7237; F 0.3187 0.8502 0.0182; F 0.1252 0.1578 0.9445; F 0.1422 0.0923 0.6348; F 0.4235 0.1942 0.6658; O 0.3143 0.4847 0.8785; O 0.2847 0.6864 0.5281; C 0.4001 0.5843 0.8161; C 0.3811 0.7090 0.6057; C 0.2663 0.9830 0.9186; C 0.3417 0.9465 0.8148; C 0.3333 0.0354 0.6984; C 0.8025 0.8375 0.6522; C 0.8148 0.6413 0.6219; C 0.8058 0.8203 0.7762; C 0.8257 0.5023 0.7271; C 0.8199 0.6136 0.8232; H 0.7911 0.9760 0.5914; H 0.8130 0.6048 0.5337; H 0.7939 0.9447 0.8265; H 0.8348 0.3411 0.7326; H 0.8242 0.5521 0.9154"}, "gas": {"Mn(C5H5)(C3F4)(CO)2": {"search": "The learned potential OrbMol-v2 relaxed 64 shaken starts, with any groups turned, and no other isomer tried. DFT relaxed the shape that it has in the crystal's start, and the potential's lowest. The second ended lower, by 0.7 kJ/mol. One ring was then turned halfway to its next atom and it was relaxed again, which gained under 0.3 kJ/mol, if anything.", "ligand_atoms_at_bonding_distance": "Mn has 9 C", "dipole_D": 5.29, "symmetry_within_0.3_Å": {"symmetry_number": 1, "is_chiral": true}, "lowest_modes_cm-1": "17 35 66 77 95 102 112 128 147 169 223 251", "structure_Å": "Mn 0.079 0.493 -0.545; F -1.035 -2.359 2.533; F -2.495 -1.589 1.090; F 1.613 0.210 1.974; F 2.028 -1.494 0.645; O 2.707 0.169 -1.832; O -0.982 -1.610 -2.307; C 1.668 0.279 -1.319; C -0.549 -0.786 -1.607; C -1.201 -1.560 1.464; C -0.268 -0.841 0.882; C 1.086 -0.537 0.942; C -0.510 2.232 -1.613; C 0.432 2.596 -0.595; C -1.659 1.688 -0.962; C -0.135 2.277 0.670; C -1.423 1.713 0.441; H -0.375 2.350 -2.685; H 1.410 3.041 -0.761; H -2.552 1.305 -1.451; H 0.346 2.402 1.636; H -2.102 1.343 1.204"}}}, "run_times": ["r²SCAN single point on a molecule, to choose its spin, in VASP (22 atoms): 51 s on 16 vCPUs (AMD EPYC).", "rev-vdW-DF2 relaxation of a crystal and its cell in VASP (44 atoms): 1,529 s on 16 vCPUs (AMD EPYC).", "rev-vdW-DF2 force constants of a crystal by finite differences in VASP, 2 runs (132 atoms): 5,288 to 9,477 s each on 16 vCPUs (AMD EPYC, Intel Xeon).", "phonons and free energies from the force constants, in Phonopy (44 atoms): 2 s on 4 vCPUs (AMD EPYC).", "single points on a crystal, up to r²SCAN+rVV10, in VASP (44 atoms): 293 s on 16 vCPUs (AMD EPYC).", "single points on a crystal, up to PBE0, in VASP (44 atoms): 7,087 s on 32 vCPUs (Intel Xeon).", "rev-vdW-DF2 single point on a molecule in its crystal's shape, in VASP (22 atoms): 103 s on 16 vCPUs (AMD EPYC).", "a search of a molecule's shapes, with the learned potential OrbMol-v2 (22 atoms): 116 s on 8 vCPUs (Intel Xeon).", "rev-vdW-DF2 relaxation of a molecule in VASP, 3 runs (22 atoms): 712 to 1,696 s each on 16 vCPUs (AMD EPYC, Intel Xeon).", "rev-vdW-DF2 force constants of a molecule by finite differences in VASP, 2 runs (22 atoms): 1,833 to 2,636 s each on 16 vCPUs (AMD EPYC).", "single points on a molecule, up to r²SCAN+rVV10, in VASP (22 atoms): 264 s on 16 vCPUs (Intel Xeon).", "single points on a molecule, up to PBE0, in VASP (22 atoms): 194 s on 16 vCPUs (Intel Xeon)."]}